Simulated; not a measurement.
{"formula": "Tl3CrSb2Se6", "space_group": "C2/m", "property": "effective masses", "method": {"name": "r²SCAN+rVV10 without spin–orbit coupling or phonons, as the bare bands' conductivity masses, averaged over each edge's carriers at 300 K", "program": "The DFT code and BoltzTraP2 26.3.1", "known_error": "We have no test on magnets, whose masses depend strongly on the functional."}, "notes": ["A carrier's mass is the harmonic mean over directions.", "The distance to the next band is the least at one k-point, among the states within 0.1 eV of the edge.", "A density-of-states mass is that of one band with both spins which would hold as many carriers.", "Spin–orbit coupling on its heavy atoms can change the masses markedly.", "The moments are held in their order, which a real crystal may have lost at 300 K. Another order, even of nearly the same energy, can halve or double a heavy mass.", "Coordinates of k are in the reciprocal axes of the conventional cell.", "The remaining notes are on the crystal's structure and ground state.", "r²SCAN+rVV10 can choose the wrong magnetic order, or give one to a crystal that really has none."], "caution": "Some of these results are doubtful; see the notes after them.", "structure": {"cell": {"a": 6.983, "b": 12.028, "c": 7.899, "beta": 106.85}, "sites": [["Tl", "2a", 0, 0, 0], ["Tl", "4g", 0, 0.324, 0], ["Cr", "2d", 0, 0.5, 0.5], ["Sb", "4h", 0, 0.1666, 0.5], ["Se", "4i", 0.266, 0, 0.7067], ["Se", "8j", 0.216, 0.3481, 0.6969]], "relaxed_in": "r²SCAN+rVV10", "starting_structure": "a calculated one from the Alexandria database"}, "values": {"electron_mass_mₑ": 0.39, "electron_masses_by_direction_mₑ": {"at 3° from [10−1]": 0.28, "at 10° from [101]": 0.44, "along b": 0.52}, "electron_density_of_states_mass_mₑ": 0.61, "effective_density_of_conduction_states_at_300_K_per_cm3": 1.2e+19, "conduction_bottom_at": "zone-boundary point k = (0, 1, 0.5)", "distance_to_the_next_conduction_band_of_its_spin_eV": 0.22, "distance_to_the_conduction_bottom_of_the_other_spin_eV": 0.24, "hole_mass_mₑ": 0.33, "hole_masses_by_direction_mₑ": {"at 10° from c": 0.15, "at 10° from the normal to the bc plane": 0.71, "along b": 0.99}, "hole_density_of_states_mass_mₑ": 0.3, "effective_density_of_valence_states_at_300_K_per_cm3": 4.2e+18, "valence_top_at": "zone-boundary point k = (0, 1, 0)", "distance_to_the_next_valence_band_of_its_spin_eV": 0.21, "distance_to_the_valence_top_of_the_other_spin_eV": 0.26}, "ground_state": {"method": "r²SCAN+rVV10", "program": "dft", "energy_above_hull_meV_per_atom": 20, "magnetic_order": "ferromagnetic", "kind_of_order_is_decided_in_this_method": false}, "notes_on_the_results": {"notes": ["The gap of these bands, 0.18 eV, is well under HSE06's, 0.59, but HSE06 can overstate the gaps of such compounds, so either may be the nearer.", "The real crystal may be a metal, without these band edges.", "The remaining notes are on the crystal's structure and ground state.", "The magnetic order is undecided, since the lowest states are too close to rank with confidence.", "The gap depends on the order: in r²SCAN+rVV10 and on the same k-points, another state, with opposed spins and no net moment, has a gap that is 0.47 eV wider.", "Calculated moments can open a gap as narrow as this crystal's in one that is really a metal, as r²SCAN's do in TaSe₂, though a real gap may also be wider."]}, "run_times": {"this_property": ["r²SCAN+rVV10 single point with band energies, 6 runs (12 atoms, 160 k-points, spin-polarised): from 33 s (bands at 55 k-points) to 95 s (bands at 291 k-points) on 16 vCPUs (Intel Xeon), summing to 6.9 min.", "BoltzTraP2, band interpolation and Boltzmann transport (12 atoms, 6 bands, 671 irreducible k-points): 40 s on 4 vCPUs (AMD EPYC).", "Together these used 1.9 vCPU-hours."]}}